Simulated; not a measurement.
{"formula": "Sr2Ni6B", "space_group": "Fm-3m", "property": "optical response and colour of a metal", "method": {"name": "r²SCAN", "program": "dft", "known_error": "In our tests on 21 metals, its reflectance near 633 nm missed the measured one by 4 percentage points in the median, but by 19 to 28 in copper, TiN and AuAl₂, and in an earlier test by 38 in VN."}, "notes": ["The spectrum is that of independent particles, without local fields or spin–orbit coupling. The free electrons' damping isn't calculated, but taken as 0.1 eV. The transitions between bands are smeared by 0.1 eV, and their lifetimes, which would smooth peaks and dips, are left out.", "A reflectance is a flat surface's at normal incidence, and the colour is that of its mirror reflection in daylight. They and ε are means over polarisations. The film is free-standing and has that mean ε, and the sunlight is AM1.5G. The sphere is far smaller than the wavelength, and a value for a range is a mean over photon energy. The dip is the lowest clear local minimum from 390 to 750 nm, and its place is only rough.", "The lowest plasmon is taken as the first energy at which ε₁ rises through zero with an ε₂ under 2, or under 5 if that zero is sharp. The strongest peak of energy loss can lie far higher. Over 8 eV ε₁ often grazes zero, so the plasmon can be many eV wide, and another zero could have counted. Its energy hasn't been tested against measurement."], "structure": {"cell": {"a": 7.937}, "sites": [["Sr", "8c", 0.25, 0.25, 0.25], ["Ni", "24e", 0.2597, 0, 0], ["B", "4a", 0, 0, 0]], "relaxed_in": "r²SCAN", "starting_structure": "a guess, made by putting other elements into a known structure and scaling its cell"}, "values": {"unscreened_plasma_energy_of_free_electrons_eV": 3.37, "lowest_plasmon_eV": 13.06, "interband_onset_eV": null, "reflectance_percent": {"450 nm": 51, "550 nm": 49, "633 nm": 42, "650 nm": 40}, "permittivity_at_633_nm": {"ε1": 7.4, "ε2": 13}, "dip_in_reflectance": {"wavelength_nm": 700, "reflectance_percent": 36}, "interband_ε2": {"0.5 eV": 12, "0.75 eV": 32, "1 eV": 52, "1.25 eV": 36, "1.5 eV": 14, "2 eV": 14, "3 eV": 13, "5 eV": 5.6}, "colour_CIELAB": {"L*": 75, "a*": -4, "b*": -3, "C*": 5}, "sunlight_absorbed_by_an_opaque_piece_percent": 46, "daylight_through_a_10_nm_film_percent": 25, "absorption_of_a_small_sphere_in_water_um2_per_um3": {"400 to 700 nm": 15, "700 to 1350 nm": 7.3}, "mean_interband_ε2_from_800_to_2500_nm": 32}, "ground_state": {"method": "r²SCAN", "program": "dft", "energy_above_hull_meV_per_atom": 297, "magnetic_order": "none"}, "notes_on_the_results": {"notes": ["The mean ε₁ first rises through zero at 0.55 eV, but with an ε₂ of 16 that is too damped to count as a plasmon. The lowest zero that is sharp, or has little loss, is the plasmon at 13.06 eV.", "Up to 8 eV, the mean ε₂ of the transitions between bands has local peaks of 52 at 1.0 eV and 18 at 2.3 eV. It is already over 1 at 0.3 eV, the lowest energy that is looked at, so no onset is given. A clear window, in which it stays under 1 just above the plasmon, is looked for only where the plasmon lies under 5 eV.", "Between 0.5 and 5 eV, a small sphere of it in water absorbs with its most prominent peak at 1.67 eV, where its cross-section for each volume is 18 μm² per μm³ and ε is −1.4 + 9.5i. By 5 eV that cross-section has risen further, to 91. The sphere's plasmon needs ε₁ near −3.5 and a small ε₂."]}, "run_times": {"this_property": ["r²SCAN single point with independent-particle optics (9 atoms, 8×8×8 k-mesh, 146 bands, k·p interpolation between the k-points): 74 s on 4 vCPUs (AMD EPYC)."]}}